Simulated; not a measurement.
{"formula": "Pb2MnWO6", "space_group": "Fm-3m", "property": "refractive index and optical absorption", "method": {"name": "r²SCAN+U by independent particles, moved to HSE06's gap, without excitons, local fields, phonons or spin–orbit coupling", "program": "dft", "known_error": "We have no test on magnets, and in our tests on 54 other crystals with direct gaps over 1.2 eV, it missed the refractive index measured below the gap by 3% on average."}, "notes": ["In a magnet one shift for all transitions is crude, and those within an ion's own shell, which colour many such crystals, are missing. If p, d or f levels of Pb and W form a band edge, spin–orbit coupling mixes them, which can brighten a weak or forbidden transition, though not one that parity forbids.", "Spin–orbit coupling, which is left out, narrows the band gap by an estimated 0.40 eV, and may move the onsets by as much. A solar cell's efficiency could be far from this one.", "The onsets share the error of HSE06's gap. In our tests on 44 magnetic insulators of 3d metals, HSE06 missed the measured gap, mostly an edge of absorption, by 0.7 eV on average, and was usually too wide.", "The remaining notes are on the crystal's structure and ground state.", "A real form can lie above another if it is made at high pressure or temperature. DFT can also misrank two forms, as r²SCAN puts rutile above anatase, and hcp Co above bcc.", "In our tests on oxides, the gap in r²SCAN with a U missed measured ones by 0.5 eV on average, and was about as often too wide as too narrow.", "With spin–orbit coupling a gap in r²SCAN+U is usually too narrow, so it needn't be nearer the real one than the gap without.", "r²SCAN+U can choose the wrong magnetic order, or give one to a crystal that really has none."], "caution": "Some of these results are doubtful; see the notes after them.", "structure": {"cell": {"a": 8.101}, "sites": [["Pb", "8c", 0.25, 0.25, 0.25], ["Mn", "4a", 0, 0, 0], ["W", "4b", 0.5, 0.5, 0.5], ["O", "24e", 0.2633, 0, 0]], "relaxed_in": "r²SCAN+U (U = 1.7 eV on Mn and 3 eV on W)", "starting_structure": "a calculated one from the Materials Project"}, "values": {"refractive_index_at_long_wavelengths": 2.47, "electronic_permittivity": 6.09, "refractive_index_at_589_nm": 2.59, "abbe_number": null, "onset_of_direct_absorption_at_1_per_μm_eV": 2.75, "onset_above_band_gap_eV": 0.26, "onset_of_direct_absorption_at_10_per_μm_eV": 4.19, "direct_absorption_at_589_nm_per_μm": 0, "efficiency_of_an_ideal_solar_cell_0.5_μm_thick_by_direct_absorption_percent": 6.8}, "ground_state": {"method": "r²SCAN+U", "program": "dft", "energy_above_hull_meV_per_atom": 44, "magnetic_order": "antiferromagnetic"}, "notes_on_the_results": {"notes": ["Every transition is moved up by 0.81 eV, which makes the least direct gap 2.51 eV, as in HSE06. That is also its band gap, to within 0.02 eV.", "The transition across r²SCAN+U's least direct gap is forbidden or nearly so: its Kane energy 2|p|²/m is under 0.01 eV. The first transition at that point whose mean Kane energy is 1 eV or more lies 1.53 eV higher.", "The polarisations' onsets lie close together: their spread, from where one reaches 1 per μm to where all do, is 0.01 eV.", "Up to 10 eV, the mean ε₂, smoothed, has peaks of 0.93 at 3.1 eV and 16 at 5.5 eV.", "The index rises by 0.1219 from 656 to 486 nm, for an Abbe number of 13.1, which doesn't count, since the crystal absorbs at or near those wavelengths.", "Sunlight (AM1.5G) offers 6.3 mA/cm² above the band gap of 2.49 eV, of which a film 500 nm thick on a mirror, with no reflection at its front, absorbs 3.4. With only the radiative loss of a perfect absorber with that gap, a film's efficiency would be 6.8%.", "The order of its spins splits polarisations that the given structure makes alike, so the spread of the onsets is unsure, and the birefringence may owe something to that order.", "The remaining notes are on the crystal's structure and ground state.", "The crystal lies 44 meV per atom above another structure of this formula, one from the Materials Project in space group Pnma."]}, "run_times": {"this_property": ["HSE06 single point (20 atoms, 32 k-points, spin-polarised): 41 s on 16 vCPUs (AMD EPYC).", "r²SCAN+U single point with independent-particle optics, 2 runs (20 atoms, 256 k-points, spin-polarised): 34 s (1 k-point for the optics, 49 empty bands) and 14 min (79 empty bands) on 16 vCPUs (AMD EPYC).", "Together these used 4.2 vCPU-hours."]}}